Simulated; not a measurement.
{"formula": "CsHgCl3", "space_group": "Pm-3m", "property": "optical response and colour of a metal", "method": {"name": "r²SCAN+rVV10", "program": "dft", "known_error": "In our tests on 21 metals, its reflectance near 633 nm missed the measured one by 4 percentage points in the median, but by 19 to 28 in copper, TiN and AuAl₂, and in an earlier test by 38 in VN."}, "notes": ["The spectrum is that of independent particles, without local fields or spin–orbit coupling. The free electrons' damping isn't calculated, but taken as 0.1 eV. The transitions between bands are smeared by 0.1 eV, and their lifetimes, which would smooth peaks and dips, are left out.", "A reflectance is a flat surface's at normal incidence, and the colour is that of its mirror reflection in daylight. They and ε are means over polarisations. The film is free-standing and has that mean ε, and the sunlight is AM1.5G. The sphere is far smaller than the wavelength, and a value for a range is a mean over photon energy.", "The remaining notes are on the crystal's structure and ground state.", "A real form can lie above another if it is made at high pressure or temperature. DFT can also misrank two forms, as r²SCAN puts rutile above anatase, and hcp Co above bcc."], "caution": "Some of these results are doubtful; see the notes after them.", "values": {"unscreened_plasma_energy_of_free_electrons_eV": null, "lowest_plasmon_eV": null, "interband_onset_eV": 2.66, "reflectance_percent": {"450 nm": 15, "550 nm": 14, "633 nm": 14, "650 nm": 14}, "permittivity_at_633_nm": {"ε1": 4.7, "ε2": 0.83}, "interband_ε2": {"0.5 eV": 0.0, "0.75 eV": 0.0, "1 eV": 0.0, "1.25 eV": 0.01, "1.5 eV": 0.5, "2 eV": 0.83, "3 eV": 1.2, "5 eV": 1.9}, "colour_CIELAB": {"L*": 44, "a*": 0, "b*": -1, "C*": 2}, "sunlight_absorbed_by_an_opaque_piece_percent": 86, "daylight_through_a_10_nm_film_percent": 87, "absorption_of_a_small_sphere_in_water_um2_per_um3": {"400 to 700 nm": 3.6, "700 to 1350 nm": 0.69}, "mean_interband_ε2_from_800_to_2500_nm": 0.07}, "structure": {"cell": {"a": 5.281}, "sites": [["Cs", "1a", 0, 0, 0], ["Hg", "1b", 0.5, 0.5, 0.5], ["Cl", "3c", 0, 0.5, 0.5]], "relaxed_in": "r²SCAN+rVV10", "starting_structure": "a calculated one from the Materials Project"}, "ground_state": {"method": "r²SCAN+rVV10", "program": "dft", "energy_above_hull_meV_per_atom": 7, "magnetic_order": "none"}, "notes_on_the_results": {"notes": ["In this method it is a semimetal, whose few free carriers depend on how the Fermi level is smeared. Their plasma energy comes out about 0.5 eV, which is too rough to count as a value, and the plasmon gets none either.", "Up to 8 eV, the mean ε₂ of the transitions between bands has a local peak of 4.8 at 4.3 eV. It first reaches 1 at 2.66 eV.", "Between 0.5 and 5 eV, a small sphere of it in water absorbs with its most prominent peak at 4.60 eV, where its cross-section for each volume is 46 μm² per μm³ and ε is 1.4 + 3.3i. The sphere's plasmon needs ε₁ near −3.5 and a small ε₂.", "The remaining notes are on the crystal's structure and ground state.", "The crystal lies 7 meV per atom above another structure of this formula, one from the Materials Project in space group P3_2.", "The ground state's bands, in r²SCAN+rVV10, touch or overlap only slightly, and that functional can close a real gap."]}, "run_times": {"this_property": ["r²SCAN+rVV10 single point with independent-particle optics (5 atoms, 500 k-points, 41 empty bands, k·p interpolation between the k-points): 2.4 min on 4 vCPUs (AMD EPYC)."]}}